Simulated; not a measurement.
{"property": "core-level binding energies and their shifts (XPS)", "surface": "hydroxylated α-Al₂O₃(0001), with 15.3 bridging OH per nm²", "species": "What this step leaves on the surface.", "step": "First ligand exchange, on hydroxylated α-Al₂O₃(0001), with 15.3 bridging OH per nm²: BCl₃ binds at O–H and loses Cl as HCl", "equation": "O–H* + BCl₃ → O–BCl₂* + HCl", "notation": "A star marks what is bound to the surface.", "molecules": ["BCl₃, boron trichloride", "HCl, hydrogen chloride"], "structure_from": "r²SCAN+rVV10 in our DFT code relaxed it, after a search with a learned potential. In that functional the step's energy is -0.72 eV, where a negative one is downhill. That doesn't show that the step occurs, and the product may have lower forms.", "series": ["Core levels after a step on several surfaces: BCl₃ binds at X–H and loses Cl as HCl, changing the surface", "Core levels after a step on hydroxylated α-Al₂O₃(0001), with 15.3 bridging OH per nm²: MCl₃ binds at O–H and loses Cl as HCl, changing the central atom M", "Core levels after a step on hydroxylated α-Al₂O₃(0001), with 15.3 bridging OH per nm²: BL₃ binds at O–H and loses L as HL, changing the ligand L", "Core levels after a step on hydroxylated α-Al₂O₃(0001), with 15.3 bridging OH per nm²: BCl₃ loses one Cl after another, the first as it arrives from the gas, changing the number of ligands already lost"], "slab": "The slab was cut from the bulk crystal, with 4 Al–O₃–Al layers, of which the lowest is held. Each outer Al was replaced by three H. Its back is bare and relaxed. Here its cell has 49 Al, 84 O, 20 H, B and 2 Cl in all, on 1.37 nm², which makes 0.73 of the added species per nm².", "definition": "A binding energy is the energy that takes one electron out of that atom's core shell, with the other electrons relaxed and the nuclei held, as in the main line of an X-ray photoelectron spectrum (XPS). It counts from the clean face's vacuum level, with the substrate's own lines held where they are on the clean face, as spectra are aligned in practice. A measured spectrum counts from the sample's Fermi level, and so lies several eV lower, so it's the distances between the lines here, the substrate's included, that compare with one. A shift is this line less the other, so that a positive one is a higher binding energy. Its initial-state part is the change in the depth of the shell's Kohn–Sham level without a hole, and its final-state part is the rest, which is negative where the hole is better screened. Satellites, multiplets and vibrations are left out.", "method": "Plane-wave PAW DFT in VASP 6.6.1, in r²SCAN, HSE06 and PBEsol, all on that one structure, with a cutoff of 450 eV, real-space projectors, Gaussian smearing of 0.05 eV, the Γ point, and the Coulomb kernel cut off across the vacuum. The PAW files are Al_GW, O, H, B and Cl_GW. Each energy is the difference of two self-consistent total energies, with and without the hole (ΔSCF). The hole is spherical and has no spin, and the rest of the core is frozen. The runs have no spin. The electron leaves the slab. Our own classical correction turns the thin slab, with a hole in every cell, into a thick solid with one hole. It treats the hole as a charge in a layered dielectric (after Komsa and Pasquarello, Phys. Rev. Lett. 110, 095505, 2013), whose permittivity is the slab's own answer to a field in r²SCAN. With a hole the bands' fillings are held, with few or no empty bands, so VASP's warnings of too few bands and of their order are expected. The energy is minimised until a step gains under 3 meV, or for at most 16 steps (twice, if those still gain over 30), in PBEsol from the ground state's orbitals, and then in each other functional from the last one's. That aims at the state which grows out of the ground state, though where the hole pulls an empty level down, electrons can drift into it. Charges are Bader's, from critic2, and count the hole's own. They're only a rough guide to a shift, since a hole makes its atom's basin swell, and the border between two atoms of one element moves easily. So a species' gain of Bader electrons overstates what the hole draws from the slab, most of all where its atom is bonded to the surface. A bond here is a distance within about 0.4 Å of the sum of two covalent radii.", "scale": "The calculation gives only differences, so each functional is made to match one measured line of each element, which no shift depends on: B 1s at 199.98 eV in BCl3 gas (as given by Beach, 1985); Cl 2p3/2 at 207.39 eV in HCl gas (as given by Beach, 1985); O 1s at 539.9 eV in H2O gas (as given by Ozaki et al., 2016); Al 2p3/2 at 72.7 eV from the Fermi level in aluminium (as given by Preobrajenski et al., 2021), with HSE06 made to match r²SCAN on AlCl3 gas instead. ", "known_errors": "Our lab check was on OH, water and small molecules on oxides, half of them on TiO₂. r²SCAN missed 14 measured shifts between two lines of one element in one sample by 0.30 eV on average, or 11% of their mean size (HSE06 by 0.31 eV and PBEsol by 0.29 eV), and by 1.1 at most, and had the right sign in 14 of the 14 of 0.2 eV or more. It missed 4 distances between lines of unlike elements by 0.34 eV on average, or 0.16% (HSE06 by 0.26 eV and PBEsol by 0.53 eV), and by 0.5 at most. That met our own marks. It had no case like this one, with such a species on this sort of substrate, so these values' errors may be larger. The scale of Al is set in a metallic crystal, and carries over to other materials less well. On such scales r²SCAN's binding energies of gases were off from measurements by -0.1 to +0.1 eV for Sn, -1.2 to -0.3 eV for Ti, -1.1 to -0.3 eV for Cr, +0.3 to +0.4 eV for Fe and +0.2 to +0.9 eV for Co (at most 0.3%), and no other element was tested. A distance between such a line and another element's has that error too, and shifts between like compounds should be surer. On the molecules by which we chose the PAW files, r²SCAN's shifts differed on average from those of all-electron PySCF, whose whole core relaxes, by 0.10 eV for B (3%; 5 molecules; 0.12 eV in the final-state part alone), 0.09 eV for Cl (3%; 7 molecules; 0.03 eV in the final-state part alone), 0.03 eV for O (2%; 8 molecules; 0.05 eV in the final-state part alone) and 0.15 eV for Al (6%; 6 molecules; 0.09 eV in the final-state part alone). In tests on a few insulators and semiconductors, a line moved by 0.03 eV on average and 0.16 at most with the holes twice as far apart, at the same coverage (21 holes, in PBEsol); by 0.03 eV on average and 0.10 at most with a thicker slab (9 holes, in PBEsol); by 0.01 eV on average and 0.08 at most with a finer k-mesh (15 holes, in PBEsol); by 0.03 eV on average and 0.13 at most with a cutoff of 600 eV and exact projectors (9 holes, in r²SCAN). Between our thin slabs of one compound, the distance of the substrate's own lines from each other varies by up to about 0.4 eV (0.7 in SrTiO₃). No shift of a surface species from a free molecule was checked against measurements, and such a one also has the error of the face's vacuum level. The lines are for this coverage, and include the field of the species in the other cells. In three PBEsol tests outside metals, a quarter of the coverage moved a line by 0.14 to 0.37 eV, or 14 to 27% of the species' change to the vacuum level. A line also depends on its structure: bonds 0.02 Å shorter moved one molecule's Hf 4f by 0.22 eV.", "doubts_on_the_structure": ["Each line's atom is described by its bonds in the structure that was used."], "substrate": {"about": "Its own lines are of a hole on one atom near the clean slab's middle, which is only 4 Å under its outermost atoms, moved by their initial-state shifts to the mean of that element's atoms there.", "binding_energy_eV": {"Al 2p3/2": {"r²SCAN": 77.52, "HSE06": 77.42, "PBEsol": 77.28}, "O 1s": {"r²SCAN": 534.24, "HSE06": 534.16, "PBEsol": 534.34}}, "standard_deviation_of_those_atoms'_levels_in_r²SCAN_eV": {"Al": 0.13, "O": 0.04}, "electronic_permittivity_in_the_slab's_middle_in_r²SCAN": 3.1, "change_of_the_vacuum_level_from_the_clean_face's_in_r²SCAN_eV": 0.56}, "lines": [{"line": "B 1s", "atom": "B1", "which_is": "B in BCl2, bonded to 2 Cl, and to O of the surface", "atoms_like_it_with_itself": 1, "bond_lengths_ang": {"Cl": [1.8, 1.81], "surface O": [1.3]}, "height_over_the_clean_face's_outermost_heavy_atom_ang": 1.6, "doubt": "Its energy was slow to settle, probably as electrons drifted into a level that the hole pulls down. So every functional's value may include some or all of that transfer, and a measured line may be split, or lie higher. ", "binding_energy_eV": {"r²SCAN": 197.56, "HSE06": 197.52, "PBEsol": 197.51}, "shifts": [{"from": "free BCl3's B bonded to 3 Cl", "eV": {"r²SCAN": -2.42, "HSE06": -2.46, "PBEsol": -2.47}, "initial-state_part_in_r²SCAN_eV": -1.65, "final-state_part_in_r²SCAN_eV": -0.77}], "in_r²SCAN": {"bader_charge_without_and_with_the_hole_e": [2.16, 1.23], "species'_gain_of_bader_electrons_with_the_hole": 0.6, "correction_for_the_hole's_images_already_included_eV": 2.4}}, {"line": "Cl 2p3/2", "atom": "Cl2", "which_is": "Cl in BCl2, bonded to B", "atoms_like_it_with_itself": 2, "bond_lengths_ang": {"B": [1.8]}, "hydrogen_bonds": ["accepted from O, 2.26 Å from the H"], "height_over_the_clean_face's_outermost_heavy_atom_ang": 2.6, "binding_energy_eV": {"r²SCAN": 204.83, "HSE06": 204.81, "PBEsol": 204.81}, "shifts": [{"from": "free BCl3's Cl bonded to B", "eV": {"r²SCAN": -2.05, "HSE06": -2.08, "PBEsol": -2.05}, "initial-state_part_in_r²SCAN_eV": -1.03, "final-state_part_in_r²SCAN_eV": -1.02}], "in_r²SCAN": {"bader_charge_without_and_with_the_hole_e": [-0.71, 0.04], "species'_gain_of_bader_electrons_with_the_hole": 0.17, "range_of_the_like_atoms'_initial-state_shifts_from_this_one_eV": [0.0, 0.08], "correction_for_the_hole's_images_already_included_eV": 2.51}}, {"line": "O 1s", "atom": "O3", "which_is": "surface O bonded to Al, and to B of the species", "atoms_like_it_with_itself": 1, "bond_lengths_ang": {"Al": [1.9], "species B": [1.3]}, "height_over_the_clean_face's_outermost_heavy_atom_ang": 0.3, "binding_energy_eV": {"r²SCAN": 536.18, "HSE06": 536.09, "PBEsol": 536.24}, "shifts": [{"from": "the substrate's own line", "eV": {"r²SCAN": 1.94, "HSE06": 1.94, "PBEsol": 1.9}, "initial-state_part_in_r²SCAN_eV": 1.63, "final-state_part_in_r²SCAN_eV": 0.31}], "in_r²SCAN": {"bader_charge_without_and_with_the_hole_e": [-1.59, -0.92], "correction_for_the_hole's_images_already_included_eV": 2.32}}], "agreement_of_the_functionals": {"shifts_whose_sign_they_agree_on": 3, "shifts_whose_sign_they_disagree_on": 0, "their_mean_span": "0.04 eV, or 2% of the shifts' mean size"}, "clean_face's_top_atoms'_binding_energies_in_r²SCAN_eV": ["O bonded to H and 2 Al, 0.0 Å deep: 535.89", "O bonded to 4 Al, 2.2 Å deep: 534.48"], "structure": {"about": "In Å, with z along the outward normal. The atoms with lines are numbered, and the rest of the species and the slab's nearest atoms follow.", "cell_ang": [[12.576, 0.0, 0.0], [-6.288, 10.891, 0.0], [0.0, 0.0, 20.0]], "atoms": ["B1 0.00 0.00 0.00", "Cl2 1.29 -0.71 1.04", "O3 -0.06 -0.06 -1.30", "Cl -1.26 0.77 1.05", "Al 0.33 -1.49 -2.48", "H -1.62 1.94 -0.74", "H 2.08 -1.80 -0.77", "Al -1.55 0.62 -2.87", "H 1.27 1.86 -1.55", "H -2.58 -0.03 -0.75", "O -2.67 -0.35 -1.65", "O -0.79 -2.61 -1.58", "H 3.03 0.31 -0.75", "O -1.71 2.06 -1.69", "O -1.06 -0.98 -3.68", "O 1.88 -1.96 -1.69", "O 1.42 -0.50 -3.71", "O 2.75 0.56 -1.63", "H -0.39 -2.94 -0.78", "O -0.30 1.72 -3.73", "O 0.98 2.78 -1.61", "Al -0.55 3.19 -2.48", "Al 3.03 -0.95 -2.82"]}, "run_times": ["the ground state of a slab in VASP, in PBEsol and then r²SCAN and then HSE06, with its answer to a field (156 atoms): 1,700 s on 16 vCPUs (AMD EPYC).", "a core hole of a slab in VASP, in PBEsol and then r²SCAN and then HSE06, 3 runs (156 atoms): 950 to 1,116 s each on 16 vCPUs (AMD EPYC)."]}